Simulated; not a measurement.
{"formula": "YB2", "space_group": "P6/mmm", "property": "core-level binding energy in X-ray photoemission", "of": {"line": "B 1s"}, "method": {"name": "HSE06 without the valence electrons' spin–orbit coupling, with a core electron lifted to the Fermi level on one atom in a supercell of 54 atoms, and the valence electrons relaxed (ΔSCF)", "program": "dft", "known_error": "In our tests without moments, this calculation in HSE06 missed 25 measured lines of B to Ti by 0.45 eV on average, mostly on the low side."}, "notes": ["The energies are the calculation's own, with no measured line to set their scale. In the supercell, the DFT code's search for a lower state of the electrons was off. Satellites, vibrations and surfaces are left out."], "values": {"binding_energy_from_the_fermi_level_eV": 186.74, "counted_from": "the Fermi level"}, "structure": {"cell": {"a": 3.299, "c": 3.866}, "sites": [["Y", "1a", 0, 0, 0], ["B", "2d", "1/3", "2/3", 0.5]], "relaxed_in": "r²SCAN", "starting_structure": "a measured one from the Crystallography Open Database"}, "ground_state": {"method": "r²SCAN", "program": "dft", "energy_above_hull_meV_per_atom": 0, "magnetic_order": "none"}, "notes_on_the_results": {"notes": ["The same calculation in plain r²SCAN gives 187.02 eV. Part of that difference is the core's own, and alike in all of the element's crystals."]}, "run_times": {"this_property": ["HSE06 single point (3 atoms, 1,152 k-points): 24 s on 16 vCPUs (AMD EPYC).", "HSE06 ΔSCF core-level binding energy from a ground state and a spin-polarised core-hole run (54 atoms, 4×4×4 k-mesh): 15 min on 32 vCPUs (AMD EPYC).", "r²SCAN single point (3 atoms, 1,152 k-points): 3 s on 4 vCPUs (AMD EPYC).", "r²SCAN ΔSCF core-level binding energy from a ground state and a spin-polarised core-hole run (54 atoms, 4×4×4 k-mesh): 67 s on 16 vCPUs (AMD EPYC).", "Together these used 8.3 vCPU-hours."]}}